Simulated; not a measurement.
{"formula": "MgMnPt2", "space_group": "P4/mmm", "property": "plasma frequency and Fermi velocity", "method": {"name": "r²SCAN", "program": "The DFT code and BoltzTraP2 26.3.1", "known_error": "In our tests on 28 metals, its plasma frequencies missed the measured ones by 13% in the median and were mostly too high, most of all in the magnets Fe and FeSn, at 1.7 and 2.6 times the measured."}, "notes": ["BoltzTraP2 interpolated the bands from 175 irreducible k-points. The sums over the Fermi surface are at 300 K, without spin–orbit coupling. The plasma frequency is Drude's, unscreened. All electrons are taken to have one mean free path λ, which isn't calculated. Correlations that make electrons heavier are left out.", "These are the figures of the magnetic order that is given, and can change much with that order.", "The remaining notes are on the crystal's structure and ground state.", "r²SCAN can give a metal moments that are too large, or that the real one lacks, and can choose the wrong order."], "structure": {"cell": {"a": 4.134, "c": 3.542}, "sites": [["Mg", "1a", 0, 0, 0], ["Mn", "1c", 0.5, 0.5, 0], ["Pt", "2e", 0, 0.5, 0.5]], "relaxed_in": "r²SCAN", "starting_structure": "a calculated one from the Alexandria database"}, "values": {"plasma_frequency_eV": 5.22, "rms_fermi_velocity_1e5_m_per_s": 7.9, "resistivity_times_mean_free_path_1e-16_ohm_m2": 15.1, "lowest_plasma_frequency_eV": 4.66, "highest_plasma_frequency_eV": 6.19, "resistivity_times_mean_free_path_along_best_axis_1e-16_ohm_m2": 10.9, "resistivity_times_mean_free_path_along_worst_axis_1e-16_ohm_m2": 18.8}, "ground_state": {"method": "r²SCAN", "program": "dft", "energy_above_hull_meV_per_atom": 24, "magnetic_order": "antiferromagnetic"}, "notes_on_the_results": {"notes": ["The plasma frequency is 4.66 eV in the ab plane and 6.19 along c, with a root mean square of 5.22. On their own k-mesh, these sums have 0.25 states per eV and atom at the Fermi level.", "The resistivity times λ is 18.8 × 10⁻¹⁶ Ω m² in the ab plane and 10.9 along c, with a harmonic mean of 15.1."]}, "run_times": {"this_property": ["r²SCAN single point with band energies, 3 runs (8 atoms, 700 k-points, spin-polarised): from 11 s (bands at 74 k-points) to 38 s (bands at 175 k-points) on 16 vCPUs, summing to 62 s.", "BoltzTraP2, band interpolation and Boltzmann transport, 2 runs (8 atoms, 10 bands): 19 s (175 irreducible k-points) and 25 s (74 irreducible k-points) on 4 vCPUs (AMD EPYC).", "Together these used 19 vCPU-minutes."]}}